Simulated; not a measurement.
{"formula": "MnPd5Sn", "space_group": "P4/mmm", "property": "optical response and colour of a metal", "method": {"name": "r²SCAN", "program": "dft", "known_error": "In our tests on 21 metals, its reflectance near 633 nm missed the measured one by 4 percentage points in the median, but by 19 to 28 in copper, TiN and AuAl₂, and in an earlier test by 38 in VN."}, "notes": ["The spectrum is that of independent particles, without local fields or spin–orbit coupling. The free electrons' damping isn't calculated, but taken as 0.1 eV. The transitions between bands are smeared by 0.1 eV, and their lifetimes, which would smooth peaks and dips, are left out.", "A reflectance is a flat surface's at normal incidence, and the colour is that of its mirror reflection in daylight. They and ε are means over polarisations. The film is free-standing and has that mean ε, and the sunlight is AM1.5G. The sphere is far smaller than the wavelength, and a value for a range is a mean over photon energy.", "These are the figures of the magnetic order that is given, and can change much with that order. The plasma energy and colour can be far off if the moments are false.", "The lowest plasmon is taken as the first energy at which ε₁ rises through zero with an ε₂ under 2, or under 5 if that zero is sharp. The strongest peak of energy loss can lie far higher. Over 8 eV ε₁ often grazes zero, so the plasmon can be many eV wide, and another zero could have counted. Its energy hasn't been tested against measurement.", "The remaining notes are on the crystal's structure and ground state.", "r²SCAN can give a metal moments that are too large, or that the real one lacks, and can choose the wrong order."], "values": {"unscreened_plasma_energy_of_free_electrons_eV": 5.39, "least_unscreened_plasma_energy_over_polarisations_eV": 5.18, "polarisation_of_plasmon_and_onset": "along c", "lowest_plasmon_eV": 9.09, "interband_onset_eV": null, "reflectance_percent": {"450 nm": 59, "550 nm": 59, "633 nm": 59, "650 nm": 59}, "permittivity_at_633_nm": {"ε1": -2.5, "ε2": 24}, "interband_ε2": {"0.5 eV": 33, "0.75 eV": 19, "1 eV": 19, "1.25 eV": 20, "1.5 eV": 25, "2 eV": 24, "3 eV": 11, "5 eV": 5.4}, "plasmonic_quality_−ε1/ε2_at_633_nm": 0.1, "colour_CIELAB": {"L*": 81, "a*": -1, "b*": 0, "C*": 1}, "sunlight_absorbed_by_an_opaque_piece_percent": 39, "daylight_through_a_10_nm_film_percent": 19, "width_of_hyperbolic_range_eV": 0.0, "absorption_of_a_small_sphere_in_water_um2_per_um3": {"400 to 700 nm": 15, "700 to 1350 nm": 5.6}, "mean_interband_ε2_from_800_to_2500_nm": 22}, "structure": {"cell": {"a": 3.959, "c": 7.437}, "sites": [["Mn", "1a", 0, 0, 0], ["Pd", "1c", 0.5, 0.5, 0], ["Pd", "4i", 0, 0.5, 0.2595], ["Sn", "1d", 0.5, 0.5, 0.5]], "relaxed_in": "r²SCAN", "starting_structure": "a calculated one from the Alexandria database"}, "ground_state": {"method": "r²SCAN", "program": "dft", "energy_above_hull_meV_per_atom": 78, "magnetic_order": "ferromagnetic"}, "notes_on_the_results": {"notes": ["The free electrons' plasma energy is 5.39 eV (5.2 across c and 5.8 along c). The plasmon is given for light polarised along c, where the crystal conducts best. That polarisation's ε₁ first rises through zero at 1.26 eV, but with an ε₂ of 18 that is too damped to count as a plasmon. The lowest zero that is sharp, or has little loss, is the plasmon at 9.09 eV.", "Up to 8 eV, the mean ε₂ of the transitions between bands has a local peak of 28 at 1.7 eV. For light polarised along c, the ε₂ of the transitions between bands is already over 1 at 0.3 eV, the lowest energy that is looked at, so no onset is given. A clear window, in which it stays under 1 just above the plasmon, is looked for only where the plasmon lies under 5 eV.", "The absorption of a small sphere of it in water has no strong, clear peak between 0.5 and 5 eV, but rises to 96 μm² per μm³ by 5 eV. The sphere's plasmon needs ε₁ near −3.5 and a small ε₂.", "From 1.65 eV to 1.82 eV, ε₁ is negative for one polarisation and positive for another. But to count as hyperbolic it has to be larger in size than ε₂ in both, and no such range is 0.05 eV wide. Within that stretch it comes nearest at 1.73 eV, where ε is −2.4 + 27i across c and 2.8 + 30i along c."]}, "run_times": {"this_property": ["r²SCAN single point with independent-particle optics (7 atoms, 784 k-points, 196-point k-mesh for the optics, 129 bands, k·p interpolation between the k-points, spin-polarised): 5.4 min on 4 vCPUs (Intel Xeon)."]}}